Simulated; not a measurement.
{"property": "binding of a point defect to a dislocation", "host": "GaAs", "host_structure": "zinc-blende", "dislocation": "Frank partial of vacancy type", "burgers_vector": "1/3⟨111⟩, 3.27 Å long", "line": "⟨110⟩", "fault_plane": "{111}", "core": "Ga core", "form": "a bonding that the learned potential proposed, split or spread over 8 Å", "defect": "O in place of As", "series": ["Substitutes for As, and its vacancy, at the Frank partial of vacancy type (Ga core) in GaAs, by defect", "O in place of As at the dislocations of GaAs, by dislocation"], "definition": "The defect's energy in the perfect crystal less that at its best place found at the core, each over the same cell without it, so that a positive value means attraction. The defect is defined by the atoms added and removed, and may take any shape. The main value has the Fermi level at the middle of each method's own gap, and on each side the charge that HSE06 makes stable there, among those found. The cores' own bands keep their filling.", "cell": "A periodic cell of 616 atoms, 16.0 Å long along the line, has two straight dislocations of opposite sign, joined by a ribbon of intrinsic stacking fault. Each lies 18 Å from the nearest other, and the cell was strained to cancel its mean stress, except along the line. The two cores are chemically unlike, and can carry opposite charges, which shifts each one's electrostatic potential. One dislocation takes the defect.", "method": "Plane-wave PAW DFT in our DFT code, at 0 K, with no vibrations or spin–orbit coupling. Every run has a cutoff of 330 eV (the middle of its fade, and below the program's default for many elements), with our DFT code's larger frozen core for As, and Gaussian smearing of 0.01 eV. r²SCAN relaxed the structures, at its own lattice. The values in HSE06 and a dielectric-dependent r²SCAN hybrid (8.6% exact exchange, which is 1/ε∞ in r²SCAN) are single points on those. Each supercell's energy follows our DFT code's search for lower electronic states, magnetic ones included. The reference is a perfect supercell of 576 atoms with the same length along the line. Forces are under 0.02 eV/Å, at the k-point (¼, ¼, ¼). Charged cells have Kumagai and Oba's correction, with r²SCAN's static permittivity (a mean of 13.7), and the two cells are aligned by the potential at the atoms farthest from the cores. A charge counts only where our own test finds its carriers bound to the defect, and not spread through the cell or along a core. A carrier that only a hybrid's own relaxation would trap is missed.", "search": "At the core the learned potential PET-MAD made 61 relaxations, from unlike sites and from random leaps. At each charge of the main search another learned potential relaxed 41 starts. DFT relaxed 23 structures: the lowest of those and some sites picked for their strain or bonding, and at other charges its own lowest and some with a bond opened. The perfect crystal was searched likewise, with 9 in DFT.", "known_errors": "This kind of calculation missed its small check against measurements. In Si, r²SCAN binds neutral O 44% and neutral B 90% more strongly than measured, and neutral Au 53% more weakly, though measurements average over sites. A weaker check of sites, mostly against images of nitride alloys, passed with 9 of 10: in eight cases in GaN, AlN and diamond (four from one experiment) r²SCAN puts the solute on the observed side of the core, as its size alone would, and in GaN it picks the dislocation that gathers more Al, but not the one that gathers more Mg. Binding energies in other hosts, and the charge levels, are unchecked. In 15 repeats, a cell with 1.8 times the atoms changed r²SCAN's binding by 0.025 eV (3%) on average, and by up to 0.08 eV (20%) for a charged dopant in GaAs. In 5, a longer line changed it by 0.016 eV (1%) on average. In 29 random cases, two searches from different seeds, one twice as wide and neither with exchanges of atoms, gave main values within 0.05 eV in 25. For a vacancy and an interstitial in SiC they differed by 0.6 and 0.7 eV (19 and 66%). In 6 cases the energy at some charge differed by over 0.1 eV, so the other charges and the levels are less sure. On 67 bindings in 14 semiconductors, r²SCAN in VASP differed by 0.024 eV (2%) on average, and at most by 0.18 eV (43%), for Cu in InP. That leaves out five in which VASP ended in another spin state, and those in which it gave no value. In 58 tests of r²SCAN, PBEsol and RPBE on small cells, these settings gave forces within 0.5% of those at 600 eV with the default cores.", "doubts": ["A charged defect's binding here includes the electrostatic potential of a charged line, which depends on the distance to the other core, and in a real crystal on its screening."], "charge": {"at_the_core": 1, "in_the_perfect_crystal": 1}, "binding_energy_eV": {"r²SCAN": 0.94, "HSE06": 0.95, "dielectric-dependent r²SCAN hybrid": 0.97}, "agreement": "All find attraction. They span 0.03 eV, or 3% of their mean size.", "by_charge": {"+1": {"r²SCAN at the core": "3 Ga at 1.96–2.00 Å, 0.0 μB", "r²SCAN in the perfect crystal": "3 Ga at 2.01 Å, 0.0 μB", "binding_eV": {"r²SCAN": 0.94, "HSE06": 0.95}}, "0": {"r²SCAN at the core": "leaves holes in a band", "r²SCAN in the perfect crystal": "3 Ga at 2.00 Å, 1.0 μB"}, "−1": {"r²SCAN at the core": "3 Ga at 1.92–2.01 Å, 0.0 μB", "r²SCAN in the perfect crystal": "3 Ga at 1.93–2.03 Å, 0.0 μB", "binding_eV": {"r²SCAN": 1.43, "HSE06": 1.5}}, "−2": {"r²SCAN at the core": "3 Ga at 1.87–2.01 Å, 1.0 μB", "r²SCAN in the perfect crystal": "not calculated"}, "−3": {"r²SCAN at the core": "3 Ga at 1.86–2.04 Å, 0.0 μB, but not stable while the clean core is neutral, so the core itself may hold these carriers", "r²SCAN in the perfect crystal": "leaves electrons in a band"}}, "charge_levels": {"about": "Transitions between the charges that count, in eV above the perfect crystal's valence edge, so with no shallow, hydrogen-like ones. HSE06 has only the charges that r²SCAN makes stable in or near its gap, at the core or in the crystal. The core's are given only within the window in which the clean core stays neutral, as judged by the clean array's bands and by opening a bond to trap two carriers.", "r²SCAN": {"crystal's_gap": 0.96, "in_the_perfect_crystal": {"+1/−1": 0.72}, "window": [0.09, 0.85], "at_the_core": {"+1/−1": 0.48, "−1/−2": 0.79}, "binding_eV_with_the_Fermi_level_at_the_window's_ends": [0.94, 1.48]}, "HSE06": {"crystal's_gap": 1.36, "in_the_perfect_crystal": {"+1/−1": 0.97}, "window": [0.1, 1.22], "at_the_core": {"+1/−1": 0.69, "−1/−2": 1.18}, "binding_eV_with_the_Fermi_level_at_the_window's_ends": [0.95, 1.54]}}, "by_place": {"about": "r²SCAN's binding at each unlike place that it relaxed, with the charge +1 there and in the perfect crystal.", "columns": ["x from the core's middle (Å)", "y", "the clean site's volume (% over the crystal's)", "nearest atoms", "binding (eV)"], "rows": [[-0.7, -3.9, -5.3, "3 Ga at 1.96–2.00 Å", 0.94], [0.2, 5.4, -0.9, "3 Ga at 1.96–1.98 Å", 0.86], [-1.8, -0.8, -7.1, "3 Ga at 1.97–1.98 Å", 0.84], [-1.8, -0.8, -3.0, "3 Ga at 1.97–1.99 Å", 0.83], [2.5, -3.4, 5.3, "3 Ga at 1.94–1.97 Å", 0.8], [2.7, 1.9, 4.4, "3 Ga at 1.90–1.97 Å", 0.27], [14.9, -5.8, 0.1, "3 Ga at 2.00–2.01 Å", -0.01, "between the dislocations"], [5.4, 2.0, 14.7, "3 Ga at 2.02–2.04 Å", -0.1]]}, "structures_in_r²SCAN": {"about": "Of the main states. Atoms are given in Å from the guest, with z along the line, and at the core y normal to {111}. The crystal's nearest neighbours are 2.45 Å apart. A Löwdin charge depends on its basis, and suits only a comparison of the two places.", "clean_core": {"period_ang": 8.02, "in_8.02_ang_of_line": {"rings_of_3_4_5_or_7_atoms": {"4": 2, "5": 7, "7": 6}, "atoms_without_their_four_usual_neighbours": {"As bonded to 5 Ga": 2, "Ga bonded to 3 As and 1 Ga": 6}}, "shortest_and_longest_bonds_ang": {"Ga–As": [2.38, 2.72], "Ga–Ga": [2.4, 2.47]}, "least_and_greatest_bond_angle_deg": [75, 157]}, "at_the_core": {"ang_from_the_core's_middle": 3.9, "side": "the extra half-plane's (compressed)", "clean_site's_Voronoi_volume_percent_over_the_crystal's": -5.3, "clean_site's_neighbours": {"Ga": 4}, "electron's_potential_energy_at_the_clean_site_over_the_far_atoms'_eV": 0.29, "nearest_atoms": "3 Ga at 1.96–2.00 Å", "ang_off_its_site": 0.44, "host_atoms_that_moved_over_0.3_bonds": 0, "Lowdin_charge_e": -0.68, "moment_added_to_the_cell_muB": 0.0, "charge_correction_eV": 0.06, "atoms": ["O 0.00 0.00 0.00", "Ga 0.30 -1.94 -0.01", "Ga -0.63 0.77 -1.73", "Ga -0.63 0.77 1.73", "Ga 2.79 1.75 0.01", "As -2.93 -0.04 -1.95", "As -2.92 -0.03 1.97", "As -1.81 -3.22 0.01", "As 1.61 -2.72 -1.94", "As 1.62 -2.74 1.91", "As -0.37 3.22 -1.88", "As -0.35 3.23 1.89", "Ga 1.34 3.63 -0.02", "As 0.42 0.10 3.88", "As 0.42 0.11 -3.89", "Ga -4.12 0.74 0.01", "Ga -2.97 -2.48 -1.99", "Ga -2.97 -2.48 2.01"]}, "in_the_perfect_crystal": {"nearest_atoms": "3 Ga at 2.01 Å", "ang_off_its_site": 0.49, "host_atoms_that_moved_over_0.3_bonds": 0, "Lowdin_charge_e": -0.67, "moment_added_to_the_cell_muB": 0.0, "charge_correction_eV": 0.06, "atoms": ["O 0.00 0.00 0.00", "Ga -1.16 0.82 1.43", "Ga -0.16 -1.99 -0.28", "Ga 1.82 0.82 -0.28", "Ga -1.61 1.14 -2.79", "As -0.19 0.14 3.59", "As 0.94 -3.07 1.63", "As 3.21 0.14 1.63", "As -1.34 3.32 1.52", "As -3.57 0.15 1.52", "As 3.12 0.15 -2.32", "As 0.89 -2.99 -2.32", "As 2.00 3.32 -0.39", "As -2.46 -2.99 -0.39", "Ga 3.26 -2.31 1.64", "Ga -0.22 -2.31 3.65", "Ga 2.10 0.97 3.65"]}}, "run_times": ["r²SCAN relaxation of the host alone in the dipole's cell, with a search for lower electronic states, in our DFT code (616 atoms): 56 s on one H200.", "a search of a defect's sites and shapes, with the learned potential PET-MAD, 2 runs (576 to 616 atoms): 182 to 309 s each on 16 vCPUs (AMD EPYC, Intel Xeon).", "r²SCAN relaxation of the defect in the dipole's cell, with a search for lower electronic states, in our DFT code, 23 runs (616 atoms): 56 to 265 s each on one H100.", "relaxations with a learned potential, and not DFT, 9 runs (576 to 616 atoms): 5 to 15 s each on one shared H100.", "r²SCAN relaxation of the host after the guest has left, in the dipole's cell, with a search for lower electronic states, in our DFT code, 5 runs (616 atoms): 64 to 90 s each on one H100.", "HSE06 single point of the defect in the dipole's cell, with a search for lower electronic states, in our DFT code, 4 runs (616 atoms): 133 to 143 s each on one H100.", "HSE06 single point of the host alone in the dipole's cell, with a search for lower electronic states, in our DFT code (616 atoms): 108 s on one H200.", "r²SCAN relaxation of carriers that the clean core traps, in the dipole's cell, with a search for lower electronic states, in our DFT code, 2 runs (616 atoms): 59 to 102 s each on one H200.", "HSE06 single point of carriers that the clean core traps, in the dipole's cell, with a search for lower electronic states, in our DFT code (616 atoms): 102 s on one H200.", "dielectric-dependent r²SCAN hybrid single point of the defect in the dipole's cell, with a search for lower electronic states, in our DFT code (616 atoms): 161 s on one H100.", "dielectric-dependent r²SCAN hybrid single point of the host alone in the dipole's cell, with a search for lower electronic states, in our DFT code (616 atoms): 134 s on one H200.", "r²SCAN relaxation of the host alone in the perfect supercell, with a search for lower electronic states, in our DFT code (576 atoms): 41 s on one H100.", "r²SCAN relaxation of the defect in the perfect supercell, with a search for lower electronic states, in our DFT code, 9 runs (576 atoms): 45 to 112 s each on one H100.", "HSE06 single point of the defect in the perfect supercell, with a search for lower electronic states, in our DFT code, 2 runs (576 atoms): 108 to 112 s each on one H100.", "HSE06 single point of the host alone in the perfect supercell, with a search for lower electronic states, in our DFT code (576 atoms): 87 s on one H200.", "dielectric-dependent r²SCAN hybrid single point of the defect in the perfect supercell, with a search for lower electronic states, in our DFT code (576 atoms): 129 s on one H100.", "dielectric-dependent r²SCAN hybrid single point of the host alone in the perfect supercell, with a search for lower electronic states, in our DFT code (576 atoms): 114 s on one H200."]}